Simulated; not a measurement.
{"formula": "Mg2MnSbO6", "space_group": "P1", "property": "Bader charges", "method": {"name": "r²SCAN+U (U = 1.7 eV on Mn), with Bader's analysis of the density", "program": "our DFT code", "known_error": "In our tests on over 100 crystals, our DFT code's and VASP's mean charges of an element differed by 0.01 e in the median, and by about 0.3 e at most, in perchlorates, where our DFT code's match a calculation with all the electrons."}, "notes": ["Sites are numbered by element in the order of the structure's list, and are given only where an element's atoms differ by 0.05 e or more.", "A Bader charge is not an oxidation state: in a salt it's usually smaller, and in an alloy it also counts how the atoms share the space.", "Our own script averages the atoms' charges, and gives any maximum of the density on a bond between two like atoms of a non-metal or metalloid to those atoms.", "The values leave out spin–orbit coupling.", "The remaining notes are on the crystal's structure and ground state.", "In our tests on oxides, the gap in r²SCAN with a U missed measured ones by 0.5 eV on average, and was about as often too wide as too narrow.", "r²SCAN+U can choose the wrong magnetic order, or give one to a crystal that really has none."], "caution": "The crystal's structure or ground state is in some doubt; see the notes after the results.", "values": {"mean_charges_e": {"Mg": 1.76, "Mn": 1.86, "Sb": 3.03, "O": -1.4}, "charges_of_unlike_sites_e": {"O1": -1.39, "O2": -1.39, "O3": -1.39, "O4": -1.37, "O5": -1.43, "O6": -1.44}, "mean_basin_volumes_Å3": {"Mg": 4.7, "Mn": 8.1, "Sb": 9.1, "O": 13.3}}, "structure": {"cell": {"a": 5.055, "b": 5.168, "c": 5.387, "alpha": 62.7, "beta": 89.8, "gamma": 61.85}, "sites": [["Mg", "1a", 0, 0, 0], ["Mg", "1a", 0.489, 0.0121, 0.4915], ["Mn", "1a", 0.2791, 0.4364, 0.8679], ["Sb", "1a", 0.7853, 0.427, 0.3775], ["O", "1a", 0.0717, 0.2542, 0.1622], ["O", "1a", 0.1757, 0.2538, 0.6681], ["O", "1a", 0.4016, 0.5271, 0.1578], ["O", "1a", 0.5609, 0.5343, 0.6638], ["O", "1a", 0.6958, 0.8909, 0.1874], ["O", "1a", 0.8801, 0.9565, 0.654]], "relaxed_in": "r²SCAN+U (U = 1.7 eV on Mn)", "starting_structure": "a calculated one from the Alexandria database"}, "ground_state": {"method": "r²SCAN+U", "program": "our DFT code", "energy_above_hull_meV_per_atom": 30, "magnetic_order": "antiferromagnetic"}, "notes_on_the_results": {"notes": ["The remaining notes are on the crystal's structure and ground state.", "Learned potentials relaxed some other structures of this formula and put them higher, and DFT didn't calculate them, so one may still be lower."]}, "run_times": {"this_property": ["Our DFT code, r²SCAN+U single point with Bader charges (20 atoms, 196 k-points, spin-polarised): 42 s on 16 vCPUs (AMD EPYC)."]}}